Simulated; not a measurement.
{"formula": "Hf5Co4", "space_group": "C2/m", "property": "magnetic ground state among collinear orders", "method": {"name": "r²SCAN", "program": "dft", "known_error": "On metals of V to Ni other than oxides and halides in our tests, it told rightly whether a magnet has a net moment or is an antiferromagnet in 82 of 96, made strong magnets' net moments 14% too large on average, and gave moments to 13 of 22 that have no magnetic order. Its competing phases and elements may have used any of our builds. Put on one zero, their energies agreed within 0.13 meV per atom in nine of ten, but about one magnetic run in fifty ended in another state."}, "notes": ["The values leave out spin–orbit coupling.", "r²SCAN puts the magnetic metals Cr, Fe and Co too low in energy beside many of their compounds, so one that has been made can seem unstable, most of all where that element is among its competing phases."], "structure": {"cell": {"a": 9.278, "b": 4.095, "c": 8.416, "beta": 111.58}, "sites": [["Hf", "2a", 0, 0, 0], ["Hf", "4i", 0.1126, 0, 0.4004], ["Hf", "4i", 0.2445, 0, 0.8207], ["Co", "4i", 0.3811, 0, 0.3822], ["Co", "4i", 0.4494, 0, 0.1457]], "relaxed_in": "r²SCAN", "starting_structure": "a calculated one from the Alexandria database"}, "values": {"magnetic_order": "none", "kind_of_order_is_decided_in_this_method": true, "net_moment_μB_per_formula_unit": 0.0}, "ground_state": {"method": "r²SCAN", "program": "dft", "energy_above_hull_meV_per_atom": 176}, "notes_on_the_results": {"notes": ["No lower state came from starting with parallel or opposed spins."]}}